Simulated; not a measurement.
{"formula": "La2Pd3PtSi4", "space_group": "P-4m2", "property": "plasma frequency and Fermi velocity", "method": {"name": "r²SCAN", "program": "The DFT code and BoltzTraP2 26.3.1", "known_error": "In our tests on 28 metals, its plasma frequencies missed the measured ones by 13% in the median and were mostly too high, most of all in the magnets Fe and FeSn, at 1.7 and 2.6 times the measured."}, "notes": ["BoltzTraP2 interpolated the bands from 288 irreducible k-points. The sums over the Fermi surface are at 300 K, without spin–orbit coupling. The plasma frequency is Drude's, unscreened. All electrons are taken to have one mean free path λ, which isn't calculated. Correlations that make electrons heavier are left out."], "values": {"plasma_frequency_eV": 4.38, "rms_fermi_velocity_1e5_m_per_s": 5.03, "resistivity_times_mean_free_path_1e-16_ohm_m2": 13.7, "lowest_plasma_frequency_eV": 2.64, "highest_plasma_frequency_eV": 5.03, "resistivity_times_mean_free_path_along_best_axis_1e-16_ohm_m2": 10.6, "resistivity_times_mean_free_path_along_worst_axis_1e-16_ohm_m2": 32.6}, "structure": {"cell": {"a": 4.283, "c": 9.988}, "sites": [["La", "2g", 0, 0.5, 0.2556], ["Pd", "1a", 0, 0, 0], ["Pd", "2g", 0, 0.5, 0.6211], ["Pt", "1b", 0.5, 0.5, 0], ["Si", "1c", 0.5, 0.5, 0.5], ["Si", "1d", 0, 0, 0.5], ["Si", "2g", 0, 0.5, 0.8724]], "relaxed_in": "r²SCAN", "starting_structure": "a calculated one from the Alexandria database"}, "ground_state": {"method": "r²SCAN", "program": "dft", "energy_above_hull_meV_per_atom": 45, "magnetic_order": "none"}, "notes_on_the_results": {"notes": ["The plasma frequency is 5.03 eV in the ab plane and 2.64 along c, with a root mean square of 4.38. On their own k-mesh, these sums have 0.53 states per eV and atom at the Fermi level.", "The resistivity times λ is 10.6 × 10⁻¹⁶ Ω m² in the ab plane and 32.6 along c, with a harmonic mean of 13.7."]}, "run_times": {"this_property": ["r²SCAN single point with band energies (10 atoms, 256 k-points, bands at 50 k-points): 27 s on 4 vCPUs (AMD EPYC).", "r²SCAN single point with band energies, 4 runs (10 atoms, 256 k-points): from 12 s (bands at 126 k-points) to 21 s (bands at 320 k-points) on 16 vCPUs (AMD EPYC), summing to 68 s.", "BoltzTraP2, band interpolation and Boltzmann transport, 3 runs (10 atoms, 7 bands): from 4 s (50 irreducible k-points) to 7 s (288 irreducible k-points) on 4 vCPUs (AMD EPYC), summing to 15 s.", "Together these used 21 vCPU-minutes."]}}